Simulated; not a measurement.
{"formula": "MnNi5Al4", "space_group": "P4/mmm", "property": "optical response and colour of a metal", "method": {"name": "r²SCAN", "program": "dft", "known_error": "In our tests on 21 metals, its reflectance near 633 nm missed the measured one by 4 percentage points in the median, but by 19 to 28 in copper, TiN and AuAl₂, and in an earlier test by 38 in VN."}, "notes": ["The spectrum is that of independent particles, without local fields or spin–orbit coupling. The free electrons' damping isn't calculated, but taken as 0.1 eV. The transitions between bands are smeared by 0.1 eV, and their lifetimes, which would smooth peaks and dips, are left out.", "A reflectance is a flat surface's at normal incidence, and the colour is that of its mirror reflection in daylight. They and ε are means over polarisations. The film is free-standing and has that mean ε, and the sunlight is AM1.5G. The sphere is far smaller than the wavelength, and a value for a range is a mean over photon energy.", "These are the figures of the magnetic order that is given, and can change much with that order. The plasma energy and colour can be far off if the moments are false.", "The lowest plasmon is taken as the first energy at which ε₁ rises through zero with an ε₂ under 2, or under 5 if that zero is sharp. The strongest peak of energy loss can lie far higher. Over 8 eV ε₁ often grazes zero, so the plasmon can be many eV wide, and another zero could have counted. Its energy hasn't been tested against measurement.", "The remaining notes are on the crystal's structure and ground state.", "r²SCAN can give a metal moments that are too large, or that the real one lacks, and can choose the wrong order."], "caution": "The crystal's structure or ground state is in some doubt; see the notes after the results.", "structure": {"cell": {"a": 2.87, "c": 14.404}, "sites": [["Mn", "1a", 0, 0, 0], ["Ni", "1d", 0.5, 0.5, 0.5], ["Ni", "2h", 0.5, 0.5, 0.1042], ["Ni", "2h", 0.5, 0.5, 0.3021], ["Al", "2g", 0, 0, 0.2025], ["Al", "2g", 0, 0, 0.401]], "relaxed_in": "r²SCAN", "starting_structure": "a calculated one from the Alexandria database"}, "values": {"unscreened_plasma_energy_of_free_electrons_eV": 5.96, "least_unscreened_plasma_energy_over_polarisations_eV": 5.56, "polarisation_of_plasmon_and_onset": "none, as they are those of the mean ε", "lowest_plasmon_eV": 17.32, "interband_onset_eV": null, "reflectance_percent": {"450 nm": 41, "550 nm": 40, "633 nm": 45, "650 nm": 47}, "permittivity_at_633_nm": {"ε1": -1.5, "ε2": 9.0}, "interband_ε2": {"0.5 eV": 42, "0.75 eV": 19, "1 eV": 21, "1.25 eV": 16, "1.5 eV": 10, "2 eV": 8.7, "3 eV": 11, "5 eV": 8.3}, "plasmonic_quality_−ε1/ε2_at_633_nm": 0.17, "colour_CIELAB": {"L*": 70, "a*": 3, "b*": 0, "C*": 3}, "sunlight_absorbed_by_an_opaque_piece_percent": 39, "daylight_through_a_10_nm_film_percent": 41, "width_of_hyperbolic_range_eV": 0.0, "absorption_of_a_small_sphere_in_water_um2_per_um3": {"400 to 700 nm": 22, "700 to 1350 nm": 7.2}, "mean_interband_ε2_from_800_to_2500_nm": 19}, "ground_state": {"method": "r²SCAN", "program": "dft", "energy_above_hull_meV_per_atom": 19, "magnetic_order": "ferromagnetic", "kind_of_order_is_decided_in_this_method": false}, "notes_on_the_results": {"notes": ["The free electrons' plasma energy is 5.96 eV (6.1 across c and 5.6 along c). The mean ε₁ first rises through zero at 2.10 eV, but with an ε₂ of 9.5 that is too damped to count as a plasmon. The lowest zero that is sharp, or has little loss, is the plasmon at 17.32 eV.", "Up to 8 eV, the mean ε₂ of the transitions between bands has local peaks of 11 at 2.9 eV and 14 at 4.5 eV. It is already over 1 at 0.3 eV, the lowest energy that is looked at, so no onset is given. A clear window, in which it stays under 1 just above the plasmon, is looked for only where the plasmon lies under 5 eV.", "At 633 nm, depending on the polarisation, it reflects 44% across c and 47% along c, a contrast of 3 points.", "Between 0.5 and 5 eV, a small sphere of it in water absorbs with its most prominent peak at 3.76 eV, where its cross-section for each volume is 34 μm² per μm³ and ε is 1.6 + 7.7i for the polarisation that absorbs most. By 5 eV that cross-section has risen further, to 61. The sphere's plasmon needs ε₁ near −3.5 and a small ε₂.", "From 5.99 eV to 6.17 eV, ε₁ is negative for one polarisation and positive for another, and that is the widest of several such stretches. But to count as hyperbolic it has to be larger in size than ε₂ in both, and no such range is 0.05 eV wide. Within that stretch it comes nearest at 6.12 eV, where ε is −0.43 + 8.1i across c and 0.53 + 9.0i along c.", "The remaining notes are on the crystal's structure and ground state.", "The magnetic order is undecided, since the lowest states are too close to rank with confidence."]}, "run_times": {"this_property": ["r²SCAN single point with independent-particle optics (10 atoms, 1,152 k-points, 133 bands, k·p interpolation between the k-points, spin-polarised): 2.1 min on 16 vCPUs (AMD EPYC)."]}}